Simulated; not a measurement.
{"what": "The passage of one Ta atom through monolayer 1T-PtSe₂ with one Pt vacancy.", "series": ["Metals through monolayer 1T-PtSe₂ with one Pt vacancy (the metal changes)", "Ta through openings in monolayer 1T-PtSe₂ (the opening changes)", "Ta through sheets with one metal vacancy (the sheet changes)"], "method": "Plane-wave PAW DFT in our DFT code, with a smooth cutoff about 570 eV, Gaussian smearing of 0.01 eV, a dipole correction and a search for lower electronic states at each minimum and top. Structures, and every value that names no other method, are from r²SCAN+rVV10 on Γ alone, at its own lattice constant. The values of HSE06+rVV10, rev-vdW-DF2, RPBE are single points at those structures, and not their own minima or saddles. HSE06's rVV10 has our DFT code's own fitted damping. RPBE has no dispersion. Each value under energies includes the change that r²SCAN+rVV10 gave on a Γ-centred 3×3 k-mesh. The periodic cell is neutral, with one guest, and the sheet free-standing, with no substrate, metal film or field. Energies are static, with no zero-point or thermal terms, and with collinear spin and no spin–orbit coupling.", "search": "The learned potential PET-MAD-S 1.6 proposed the structures: it dropped the atom on up to ten spots of each face (or of one, where they're alike) and put it at 16 random places in the sheet, all within 2.7 Å of the defect's middle, and relaxed 6 ways through, of which 1 had its minima relaxed in DFT. The minima and tops given here were then relaxed in r²SCAN+rVV10, with every atom free and the cell fixed, the tops by a climbing elastic band. The atom was also dropped into the widest channel in r²SCAN+rVV10 itself. The path is the lowest over all those hops, which may be joined through copies by symmetry. Hops that looked far lower than the highest weren't climbed. No path was tried on which the atom stays behind in place of one of the sheet's, so a lower route may exist. In the empty opening one Se has moved into the Pt site. If no minimum had that Se back and the guest on that site, one was started so. The landings and the path were chosen on the coarser k-mesh. In choosing the deepest minimum, one more within 0.15 eV of the lowest was also compared on the finer one.", "lab_check": "The barriers are unchecked, as we found no measured one for a metal's passage through a known opening. Against related measurements, mostly on supported sheets or bulk crystals, r²SCAN+rVV10 missed two of our marks. Taking a top under the free atom's energy plus 0.3 eV as passable, it gave 4 of 5 reported outcomes (3 of them inferred with DFT's help), but not the only one that was blocked, Au at bilayer silica. For K on graphene it gave a binding 46% (0.46 eV) stronger, and a height just over 7% lower, than those on graphite, against marks of 25% and 7%. It met our marks on 6 bond lengths in graphene's holes (1.2% off on average; 4 are EXAFS fits of N-doped carbon powders) and on adatoms' sites and magnetism (5 of 6 right, but not Co's site).", "known_errors": "The search can miss a lower path or minimum. A second one, with other random starts and twice the effort, moved 5 of 58 random cases' barriers by over 0.1 eV: one down by 0.4 eV (53%), and four up by 8 to 14%. Another learned potential led DFT to a barrier over 0.1 eV lower in 2 of 27 (by 4 to 5%), and to such a deeper minimum in 1 of 28 (by 7% of its binding). Cells about twice as large moved 10 barriers by 0.05 eV on average (1.5% of their mean, but 45% of the smallest), and their binding energies by up to 7%, though the cases that depend most on the k-mesh weren't among them. In 4 cases VASP, on the same structures, differed by up to 0.02 eV in the barrier (at most 8%) and up to 0.13 eV in the binding energy (29% of that one).", "definitions": "A minimum counts if the guest has pulled none of the sheet's atoms from its place and lies within 3.5 Å of the defect's axis, or else only where no other was found. A landing is the lowest such one that an atom dropped from that side relaxed into, which can lie within the sheet, or at which the proposed paths stopped at over 1.8 Å from the middle on that side, if the way from there has the same top. A barrier is the path's top over that landing, so it leaves out the energy to get away again afterwards. The binding energy is the free atom's and the empty sheet's, less that of the deepest minimum that counts, which needn't lie on the path. A height is over the sheet's middle plane, as that lies about the atom. The solid metal is bcc Ta. Here the atoms also count as in their places if all are within 1 Å of their sites in the perfect lattice, though moves and changed bonds count from the rebuilt empty opening.", "empty_sheet": {"cell": "Se32Pt15", "unstrained_lattice_constant_A": 3.684, "faces_are_alike": false, "widest_straight_channel_radius_to_the_nuclei_A": 1.81, "cell_moment_muB": {"r²SCAN+rVV10": 0.0, "HSE06+rVV10": 0.0, "rev-vdW-DF2": 0.0, "RPBE": 0.0}, "highest_filled_and_lowest_empty_level_from_the_upper_vacuum_eV": {"r²SCAN+rVV10": [-5.44, -4.6], "HSE06+rVV10": [-5.63, -4.49]}, "about": "This is the lowest form that was found from starts near the plain cut. One whose atoms have hopped to other sites could be lower.", "largest_move_as_the_opening_relaxed_A": 2.25, "rebuilt": "Its lowest form that was found, which is used here, has moved one Se from a height of -1.3 to -0.2 Å."}, "free_atom_moment_muB": {"r²SCAN+rVV10": 3.0, "HSE06+rVV10": 3.0, "rev-vdW-DF2": 3.0, "RPBE": 3.0}, "outcome": "From above the atom relaxes as far as it does from below, so no barrier was found on the way in. What holds it back is the depth of its minimum. From below, another drop stopped further out, at a height of -1.0 Å and 5.3 eV higher in r²SCAN+rVV10, and the hop in from there wasn't climbed.", "energies": {"barrier_from_above_eV": {"r²SCAN+rVV10": 0.0}, "barrier_from_below_eV": {"r²SCAN+rVV10": 0.0}, "binding_energy_eV": {"r²SCAN+rVV10": 12.33, "HSE06+rVV10": 12.48, "rev-vdW-DF2": 11.63, "RPBE": 10.83}, "deepest_minimum_over_the_solid_metal_eV": {"r²SCAN+rVV10": -4.02}}, "agreement": {"binding_energy": "The 4 functionals span 1.65 eV (13% of r²SCAN+rVV10's value), and agree on the sign."}, "landing_from_above": {"height_A": 0.06, "nearest_neighbours_A": {"Se": [2.49, 2.5, 2.5, 2.73, 2.73, 2.78], "Pt": [3.25, 3.25]}, "guest_hirshfeld_moment_muB": 0.35, "guest_bader_charge_e": 1.86, "sheet_bonds_opened": ["Se–Se from 2.60 to 3.87 Å", "Se–Se from 2.61 to 5.22 Å", "Se–Se from 2.68 to 3.79 Å", "Se–Se from 2.68 to 3.79 Å", "Se–Se from 2.60 to 3.87 Å"], "sheet_bonds_made": ["Pt–Se from 3.55 to 2.57 Å", "Pt–Se from 3.55 to 2.57 Å"], "largest_move_of_a_sheet_atom_A": 2.54, "cell_moment_muB": {"r²SCAN+rVV10": 1.0, "HSE06+rVV10": 1.0, "rev-vdW-DF2": 1.0, "RPBE": 1.0}, "highest_filled_and_lowest_empty_level_from_the_upper_vacuum_eV": {"r²SCAN+rVV10": [-4.87, -4.5], "HSE06+rVV10": [-5.07, -4.32]}}, "structures": {"about": "Cartesian positions in Å, from r²SCAN+rVV10, of the guest and of 24 of the sheet's atoms about its way.", "cell": [[14.737, 0.0, 0.0], [-7.368, 12.763, 0.0], [0.0, 0.0, 17.0]], "empty": ["Se 1.89 -1.15 1.36", "Se 0.00 -0.21 -0.15", "Pt -1.84 3.14 -0.05", "Se 0.00 2.02 1.21", "Se -1.96 1.08 -1.46", "Pt 1.82 -3.24 0.06", "Se 3.75 -4.32 1.33", "Se 1.82 -5.30 -1.30", "Pt 3.67 -0.04 -0.03", "Se 5.50 -1.11 1.29", "Se 3.62 -2.17 -1.35", "Pt 1.84 3.14 -0.05", "Se 3.67 2.09 1.30", "Se 1.96 1.08 -1.46", "Se 0.00 4.22 -1.39", "Se -5.50 -1.11 1.29", "Se -3.75 -4.32 1.33", "Pt -3.67 -0.04 -0.03", "Se -1.89 -1.15 1.36", "Se -3.62 -2.17 -1.35", "Se -3.67 2.09 1.30", "Pt -1.82 -3.24 0.06", "Se 0.00 -4.28 1.34", "Se -1.82 -5.30 -1.30"], "landing_from_above": ["Ta 0.00 -0.45 0.07", "Se 1.94 -1.09 1.51", "Se 0.00 -2.28 -1.62", "Pt -1.83 3.15 0.01", "Se 0.00 2.04 1.31", "Se -1.83 1.02 -1.32", "Pt 1.82 -3.14 -0.01", "Se 3.64 -4.22 1.30", "Se 1.85 -5.27 -1.32", "Pt 3.70 0.01 0.01", "Se 5.53 -1.05 1.32", "Se 3.69 -2.11 -1.33", "Pt 1.83 3.15 0.01", "Se 3.69 2.13 1.33", "Se 1.83 1.02 -1.32", "Se 0.00 4.23 -1.32", "Se -5.53 -1.05 1.32", "Se -3.64 -4.22 1.30", "Pt -3.70 0.01 0.01", "Se -1.94 -1.09 1.51", "Se -3.69 -2.11 -1.33", "Se -3.69 2.13 1.33", "Pt -1.82 -3.14 -0.01", "Se 0.00 -4.22 1.34", "Se -1.85 -5.27 -1.32"]}, "run_times": ["relaxation with r²SCAN+rVV10 in our DFT code (3 atoms): 9 s on 8 vCPUs (AMD EPYC).", "starting structures, relaxed by the learned potential PET-MAD-S 1.6 (47 atoms): 36 s on 4 vCPUs (AMD EPYC).", "r²SCAN+rVV10 relaxations in our DFT code, with searches for lower electronic states, 35 runs (47 to 48 atoms): 65 to 1,156 s each on 16 vCPUs (AMD EPYC, AMD EPYC 9755, Intel Xeon).", "a search for resting places and paths, by the learned potential PET-MAD-S 1.6 (48 atoms): 626 s on 8 vCPUs (AMD EPYC).", "single points in our DFT code, with searches for lower electronic states, by r²SCAN+rVV10, rev-vdW-DF2, RPBE, 5 runs (1 to 48 atoms): 94 to 1,305 s each on 16 vCPUs (AMD EPYC, AMD EPYC 9755).", "HSE06+rVV10 single point in our DFT code, started from r²SCAN+rVV10's, with searches for lower electronic states, 2 runs (48 atoms): 28 to 29 s each on one H100.", "HSE06+rVV10 single point in our DFT code, started from r²SCAN+rVV10's, with searches for lower electronic states, 2 runs (1 to 47 atoms): 23 to 75 s each on one H200.", "r²SCAN+rVV10 relaxation of the solid metal in our DFT code (1 atoms): 21 s on 8 vCPUs (AMD EPYC)."]}